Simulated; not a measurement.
{"formula": "HfIrPdIn", "space_group": "F-43m", "property": "band gap", "method": {"name": "HSE06, without phonons or spin–orbit coupling", "program": "dft", "known_error": "In our tests HSE06 closed several narrow gaps, of up to 0.3 eV, and an optical one of 0.75 eV. A zero can also be false where the real crystal has a lower symmetry."}, "structure": {"cell": {"a": 6.513}, "sites": [["Hf", "4a", 0, 0, 0], ["Ir", "4c", 0.25, 0.25, 0.25], ["Pd", "4d", 0.75, 0.75, 0.75], ["In", "4b", 0.5, 0.5, 0.5]], "relaxed_in": "r²SCAN", "starting_structure": "a calculated one from the Alexandria database"}, "values": {"band_gap_eV": 0.0, "band_gap_with_spin_orbit_eV": null}, "ground_state": {"method": "r²SCAN", "program": "dft", "energy_above_hull_meV_per_atom": 81, "band_gap_eV": 0.0, "band_gap_with_spin_orbit_eV": 0.0, "magnetic_order": "none"}, "notes_on_the_results": {"notes": ["HSE06 with spin–orbit coupling wasn't run, since so plain a metal would have no gap with it either."]}, "run_times": {"this_property": ["HSE06 single point with band energies (4 atoms, 6×6×6 k-mesh, bands at 4 k-points): 17 s on 16 vCPUs (Intel Xeon)."]}}